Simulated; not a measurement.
{"formula": "TiZn", "space_group": "P4/mmm", "property": "orbital make-up of the electronic states", "method": {"name": "r²SCAN, with Löwdin's projections of the states", "program": "our DFT code", "known_error": "In our tests on 61 crystals, our DFT code and VASP agreed within 0.05 eV on a centre and 1 point on a share nine times in ten, but another choice of orbitals often changes a share by 10 to 60% of itself, and typically moves a centre by 0.1 eV, or by 0.3 for an early metal's d and 0.7 for a metal's p."}, "notes": ["Our DFT code projects the states on free atoms' orbitals, made orthogonal by Löwdin's method, and our own script averages over energy, so counts and shares are approximate.", "A shell's centre is the mean energy of the middle 80% of its filled states, over all its element's atoms, and its marks are the means around their 10% and 90% points. Its count includes its share of the bonds, so a formally empty shell has one too.", "In our tests against measurement (in arXiv:1505.05245 and arXiv:2007.11150), r²SCAN put the d states of Zn and Cd 1.6 to 3.2 eV too high.", "Energies are from the Fermi level, and states are counted down to −17 eV. A shell may have gaps between its marks, so its centre is a mean and needn't be a level. Weight in a distant band can pull a mark far out, and the centre too.", "Densities of states are of both spins, and are converged to about 5%, except beside narrow peaks and in dips. Those at the Fermi level are averaged over about 0.1 eV, so beside a steep edge they take in its tail.", "The rest of the states lies in shells that aren't named, such as most elements' outer s, or in no orbital, as between the atoms. Most metals' empty p shells aren't projected on, so their neighbours' counts and shares take in part of that weight.", "The remaining notes are on the crystal's structure and ground state.", "r²SCAN can give a metal moments that are too large, or that the real one lacks, and can choose the wrong order."], "values": {"filled_shells": {"Ti 3d": {"electrons_per_atom": 3.2, "centre_eV": -1.46, "lower_mark_eV": -4.2, "upper_mark_eV": -0.4}, "Zn 3d": {"electrons_per_atom": 9.9, "centre_eV": -7.22, "lower_mark_eV": -7.5, "upper_mark_eV": -6.9}}, "states_at_the_fermi_level_per_eV_per_atom": 0.5, "mean_states_per_eV_per_atom_in_ranges_from_the_fermi_level": {"−1.5 to 0 eV": 0.83, "−0.3 to 0 eV": 0.51, "0 to 0.3 eV": 0.49, "0 to 1.5 eV": 0.7}, "shares_at_the_fermi_level_percent": {"Ti 3d": 82, "Zn 3d": 1, "the rest": 16}, "states_at_the_fermi_level_per_eV_per_atom_of_its_element": {"Ti 3d": 0.83, "Zn 3d": 0.014}}, "structure": {"cell": {"a": 2.822, "c": 3.858}, "sites": [["Ti", "1a", 0, 0, 0], ["Zn", "1d", 0.5, 0.5, 0.5]], "relaxed_in": "r²SCAN", "starting_structure": "a calculated one from the Open Quantum Materials Database"}, "ground_state": {"method": "r²SCAN", "program": "our DFT code", "energy_above_hull_meV_per_atom": 0, "magnetic_order": "antiferromagnetic"}, "notes_on_the_results": {"notes": ["Within 1.5 eV of the Fermi level the density of states, per eV and atom and averaged over about 0.1 eV, is highest (1.23) at −1.00 eV. It stays above half of that from −1.88 to −0.38 eV, which reaches beyond those 1.5 eV. Within 1.5 eV of the Fermi level it is lowest (0.47) at +0.25 eV."]}, "run_times": {"this_property": ["Our DFT code, r²SCAN single point with density of states (4 atoms, 845 k-points, 4,761-point k-mesh for the density of states, spin-polarised): 26 s on 4 vCPUs (AMD EPYC)."]}}